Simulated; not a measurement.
{"property": "formation energy and charge levels of a defect in a 2D semiconductor or insulator", "host": "monolayer SnS (puckered)", "formula": "SnS", "defect": "S on a site of Sn", "symbol": "S_Sn", "series": ["Atoms on a site of Sn, in monolayer SnS, with what is put in changing", "Monolayers with S on the site of a cation, with the host changing"], "method": "Plane-wave PAW DFT in our DFT code, on a free-standing monolayer that repeats only in its plane, with no symmetry and no vibrations. r²SCAN+rVV10 made 89 rough relaxations in a cell of 48 sites at one k-point, from different sites, remade bonds, random moves and net spins, and from the lowest neutral shapes among 120 relaxations in the learned potential PET-MAD and in another. r²SCAN+rVV10 relaxed the lowest few at each charge in the main cell of 100 sites at Γ, and HSE06, which has no dispersion here, relaxed the lowest few of those, and each charge's shape at the next. r²SCAN+rVV10 also tried HSE06's lowest. rev-vdW-DF2 relaxed only r²SCAN+rVV10's lowest, or failing that HSE06's. Each of these three functionals has its own lattice, which is held. Forces were brought under 0.025 eV/Å. The charges from −2 to +2 were tried. The screened hybrid is a single point on HSE06's structure. It is r²SCAN with a share of exact exchange that follows the sheet's calculated screening, from 10% at short range to 100% at long range. Spin–orbit coupling is only in the values that name it, which are single points with any moment along the normal. Each listed charge's lowest state in the main cell was tested by our DFT code's search for lower electronic states. A charged cell is corrected to a lone defect by our own form of the dielectric-slab correction (after Komsa and others, Phys. Rev. X 4, 031044), with r²SCAN+rVV10's static polarisabilities and the far atoms' potentials.", "lab_check_and_known_error": "This kind missed its lab check for levels, sites and ionisation energies, and passed it for the type of doping. The levels were measured by tunnelling in Mo and W dichalcogenides on substrates, while these sheets are free, and are themselves uncertain by 0.1 to 0.35 eV. With spin–orbit shifts added, HSE06's one-electron levels missed 21 measured depths by 0.30 eV on average (14% of the gap, against a mark of 10%), mostly by being shallower, and ordered 87% of clearly different pairs rightly. Its charge transition levels missed 12 by 0.29 eV (15%), the screened hybrid's by 0.27 (14%), and both ordered only 55% rightly. HSE06 had the measured type of doping in 24 of 26 cases, and the site, shape or spin in 10 of 14, some of them measured on thicker crystals, and two hosts' ionisation energies missed by 3% on average. Before doubtful measurements were set aside those were 25 of 29, 10 of 15 and, for three hosts, 6%. No formation energy was checked against a measurement. In r²SCAN+rVV10, and mostly in Mo and W dichalcogenides, a cell about twice as large moved formation energies and levels by 0.02 eV on average (under 1% of the mean energy or gap), though a shallow carrier's can move by 0.2. In that functional VASP repeated 49 formation energies to 0.02 eV on average (0.7% of their mean size), and 99 levels to under 0.01 eV (0.3% of the gap). In 59 cases from across this kind, a search with three times the starts found an HSE06 state that was over 0.1 eV lower (4% of a typical gap) at 10 of 195 charges, by up to 0.85 eV, though at none in a Mo or W dichalcogenide.", "definitions": "A defect counts as named while its guests stay near their sites and no other atom leaves its own by most of a bond. Other defects of the same atoms, such as swaps, weren't searched in full. Charge transition levels are thermodynamic, between the lowest shapes and spins found at each charge, and include the weakly screened energy of charging a sheet in vacuum. Of the band gaps, only the screened hybrid's and G₀W₀'s have that energy too, so a level just beyond another method's edge (a negative depth) can be inside a free sheet's gap. The screened hybrid's depths can be a few tenths of an eV too large, as its gap is mostly wider than G₀W₀'s and lacks spin–orbit coupling. A substrate or a dielectric would narrow the gap, and make donors and acceptors shallower. A carrier spreads over the cell if its mean weight on the outer half of the atoms is over 60% of that on all. A charge that is only such a carrier isn't counted, and a method that doesn't hold a charge has no value for its levels. A defect that is positive at mid-gap acts as a donor, and one that is negative as an acceptor, while a neutral one may still be a deep trap. There two charges are given where a level lies within 0.1 eV, and a neutral defect's spread carrier counts as given up. The screening length is 2π times the in-plane polarisability. One-electron levels are Kohn–Sham eigenvalues above that method's valence band, aligned by the far atoms with no charge correction. They're among the ten bands on either side of the last filled one, less those that spread over the cell. Without spin or spin–orbit coupling each holds two electrons. HSE06's solid reservoirs have r²SCAN+rVV10's cells, which are scaled to its own minimum unless they hold layers, chains or molecules. In a limit that is rich in one of the host's elements, the monolayer sets the other's, and no further compound is considered. A method in which the monolayer is unstable against its elements has no such limits. Heights count from the bent sheet, and nearest atoms are in Å from the defect's middle, with z along the normal. Moments are Hirshfeld's. A small v is a vacancy.", "notes": ["In HSE06 and r²SCAN+rVV10 neutral S_Sn is metastable, since the same atoms are lower as another defect, which is described at the end. No barrier between them was calculated, and no other neutral value is of that form.", "S_Sn(-2) bends or strains the whole cell, so its energy depends on the cell's size.", "S_Sn(-2) fits the model of its charge poorly, so its correction is less sure."], "host_values": {"lattice_constants_Å": {"HSE06": [3.965, 4.439], "r²SCAN+rVV10": [3.959, 4.353], "rev-vdW-DF2": [4.053, 4.243]}, "bonds_in_HSE06_Å": {"Sn–S": [2.57, 2.66]}, "band_gap_eV": {"HSE06": 2.23, "screened hybrid": 3.08, "r²SCAN+rVV10": 1.87, "rev-vdW-DF2": 1.51, "r²SCAN+rVV10 with spin–orbit coupling": 1.79, "G₀W₀ from r²SCAN, on HSE06's structure": 3.07}, "valence_band_from_the_vacuum_eV": {"HSE06": -5.21, "screened hybrid": -5.67, "r²SCAN+rVV10": -4.95, "rev-vdW-DF2": -4.79, "r²SCAN+rVV10 with spin–orbit coupling": -4.96}, "static_screening_length_in_r²SCAN+rVV10_Å": 79.6, "carriers_trapped_by_the_perfect_sheet": {"about": "In the same cells and methods, the sheet with no defect was searched for a pair of holes or of electrons that traps itself, from joined atoms and broken bonds, and in HSE06 for a single carrier, from a few distortions. A positive depth means that they are lower trapped than in the band, and a negative one that the state is metastable. No barrier to trapping was calculated, and none of this was checked against a measurement.", "states": [{"carriers": "an electron", "structure_in_HSE06": "Of the host's atoms, these have drawn together: S–Sn from 3.37 to 2.67 Å. Of the host's atoms, these have drawn apart: S–Sn from 2.66 to 3.12 Å, S–Sn from 2.66 to 3.15 Å and S–Sn from 2.66 to 3.26 Å. The sheet bends by 0.3 Å across the cell. The largest moment is 0.31 μB, on Sn.", "transition": "(0/-1)", "below_the_conduction_band_eV": {"HSE06": -0.44, "screened hybrid": -0.01}}, {"carriers": "two electrons", "structure_in_HSE06": "Of the host's atoms, these have drawn together: S–Sn from 3.37 to 2.61 Å, S–Sn from 3.37 to 2.69 Å, S–Sn from 3.37 to 2.75 Å and Sn–Sn from 4.16 to 3.01 Å. Of the host's atoms, these have drawn apart: S–Sn from 2.66 to 3.18 Å, S–Sn from 2.66 to 3.24 Å and S–Sn from 2.66 to 3.52 Å. The sheet bends by 0.4 Å across the cell.", "transition": "(0/-2)", "below_the_conduction_band_eV": {"HSE06": -0.16, "screened hybrid": 0.28, "r²SCAN+rVV10": -0.3}}, {"carriers": "a hole", "structure_in_HSE06": "No bond is made or broken. The sheet bends by 0.2 Å across the cell. The largest moment is 0.32 μB, on Sn.", "transition": "(+1/0)", "above_the_valence_band_eV": {"HSE06": -0.15, "screened hybrid": 0.23}}, {"carriers": "two holes", "structure_in_HSE06": "Of the host's atoms, these have drawn together: S–Sn from 3.37 to 2.60 Å (×2). Of the host's atoms, these have drawn apart: S–Sn from 2.66 to 3.47 Å (×2). The sheet bends by 0.5 Å across the cell.", "transition": "(+2/0)", "above_the_valence_band_eV": {"HSE06": -0.08, "screened hybrid": 0.26, "r²SCAN+rVV10": -0.36}}]}, "formation_energy_eV_per_formula_unit": {"HSE06": -0.82, "r²SCAN+rVV10": -0.77, "rev-vdW-DF2": -0.83}}, "formation_energy_when_neutral_eV": {"caution": "Some of these results are doubtful; see the notes after them.", "from α-S and α-Sn": {"HSE06": 1.68, "r²SCAN+rVV10": 1.85, "rev-vdW-DF2": 1.96}, "Sn-rich": {"HSE06": 2.49, "r²SCAN+rVV10": 2.62, "rev-vdW-DF2": 2.8}, "S-rich": {"HSE06": 0.86, "r²SCAN+rVV10": 1.08, "rev-vdW-DF2": 1.13}, "notes_on_the_results": {"caution": ["At the charge 0 the same atoms were 0.4 eV lower as another defect, in HSE06, which isn't counted."]}}, "charge_with_the_Fermi_level_at_mid_gap": {"HSE06": "0 or -2", "screened hybrid": "0 or -2", "r²SCAN+rVV10": "-2", "rev-vdW-DF2": "-1 or -2"}, "charges_stable_within_the_gap": {"HSE06": [2, 0, -2], "screened hybrid": [2, 0, -2]}, "charge_transition_levels": [{"transition": "(+2/+1)", "from_the_vacuum_eV": {"HSE06": -4.87, "screened hybrid": -5.05, "r²SCAN+rVV10": -5.03, "rev-vdW-DF2": -5.2, "r²SCAN+rVV10 with spin–orbit coupling": -5.04}, "above_the_valence_band_eV": {"HSE06": 0.34, "screened hybrid": 0.62, "r²SCAN+rVV10": -0.08, "rev-vdW-DF2": -0.41, "r²SCAN+rVV10 with spin–orbit coupling": -0.08}, "below_the_conduction_band_eV": {"HSE06": 1.89, "screened hybrid": 2.46, "r²SCAN+rVV10": 1.95, "rev-vdW-DF2": 1.92, "r²SCAN+rVV10 with spin–orbit coupling": 1.87}, "notes_on_the_results": {"caution": ["In HSE06 the charge +1 is never the lowest (negative U)."]}}, {"transition": "(+1/0)", "caution": "Some of these results are doubtful; see the notes after them.", "from_the_vacuum_eV": {"HSE06": -5.06, "screened hybrid": -5.06, "r²SCAN+rVV10": -4.99, "rev-vdW-DF2": -4.69, "r²SCAN+rVV10 with spin–orbit coupling": -5.0}, "above_the_valence_band_eV": {"HSE06": 0.15, "screened hybrid": 0.61, "r²SCAN+rVV10": -0.04, "rev-vdW-DF2": 0.1, "r²SCAN+rVV10 with spin–orbit coupling": -0.04}, "below_the_conduction_band_eV": {"HSE06": 2.08, "screened hybrid": 2.47, "r²SCAN+rVV10": 1.91, "rev-vdW-DF2": 1.4, "r²SCAN+rVV10 with spin–orbit coupling": 1.82}, "notes_on_the_results": {"caution": ["At the charge 0 the same atoms were 0.4 eV lower as another defect, in HSE06, which isn't counted. In HSE06 the charge +1 is never the lowest (negative U)."]}}, {"transition": "(0/-1)", "caution": "Some of these results are doubtful; see the notes after them.", "from_the_vacuum_eV": {"HSE06": -4.05, "screened hybrid": -4.21, "r²SCAN+rVV10": -4.21, "rev-vdW-DF2": -4.24, "r²SCAN+rVV10 with spin–orbit coupling": -4.22}, "above_the_valence_band_eV": {"HSE06": 1.16, "screened hybrid": 1.46, "r²SCAN+rVV10": 0.75, "rev-vdW-DF2": 0.56, "r²SCAN+rVV10 with spin–orbit coupling": 0.75}, "below_the_conduction_band_eV": {"HSE06": 1.07, "screened hybrid": 1.62, "r²SCAN+rVV10": 1.12, "rev-vdW-DF2": 0.95, "r²SCAN+rVV10 with spin–orbit coupling": 1.04}, "notes_on_the_results": {"caution": ["At the charge 0 the same atoms were 0.4 eV lower as another defect, in HSE06, which isn't counted. In HSE06 the charge -1 is never the lowest (negative U)."]}}, {"transition": "(-1/-2)", "caution": "Some of these results are doubtful; see the notes after them.", "from_the_vacuum_eV": {"HSE06": -4.18, "screened hybrid": -4.23, "r²SCAN+rVV10": -4.15, "rev-vdW-DF2": -4.09, "r²SCAN+rVV10 with spin–orbit coupling": -4.17}, "above_the_valence_band_eV": {"HSE06": 1.03, "screened hybrid": 1.44, "r²SCAN+rVV10": 0.8, "rev-vdW-DF2": 0.7, "r²SCAN+rVV10 with spin–orbit coupling": 0.79}, "below_the_conduction_band_eV": {"HSE06": 1.2, "screened hybrid": 1.65, "r²SCAN+rVV10": 1.07, "rev-vdW-DF2": 0.81, "r²SCAN+rVV10 with spin–orbit coupling": 0.99}, "notes_on_the_results": {"caution": ["At the charge -2 the same atoms were 0.6 eV lower as another defect, in r²SCAN+rVV10's rough search, though against the neutral state the counted one then gained most of that in the main cell. In HSE06 the charge -1 is never the lowest (negative U)."]}}, {"transition": "(+2/0)", "caution": "Some of these results are doubtful; see the notes after them.", "from_the_vacuum_eV": {"HSE06": -4.96, "screened hybrid": -5.05, "r²SCAN+rVV10": -5.01, "rev-vdW-DF2": -4.95, "r²SCAN+rVV10 with spin–orbit coupling": -5.02}, "above_the_valence_band_eV": {"HSE06": 0.25, "screened hybrid": 0.62, "r²SCAN+rVV10": -0.06, "rev-vdW-DF2": -0.15, "r²SCAN+rVV10 with spin–orbit coupling": -0.06}, "below_the_conduction_band_eV": {"HSE06": 1.99, "screened hybrid": 2.47, "r²SCAN+rVV10": 1.93, "rev-vdW-DF2": 1.66, "r²SCAN+rVV10 with spin–orbit coupling": 1.84}, "notes_on_the_results": {"caution": ["At the charge 0 the same atoms were 0.4 eV lower as another defect, in HSE06, which isn't counted."]}}, {"transition": "(0/-2)", "caution": "Some of these results are doubtful; see the notes after them.", "from_the_vacuum_eV": {"HSE06": -4.11, "screened hybrid": -4.22, "r²SCAN+rVV10": -4.18, "rev-vdW-DF2": -4.16, "r²SCAN+rVV10 with spin–orbit coupling": -4.19}, "above_the_valence_band_eV": {"HSE06": 1.1, "screened hybrid": 1.45, "r²SCAN+rVV10": 0.77, "rev-vdW-DF2": 0.63, "r²SCAN+rVV10 with spin–orbit coupling": 0.77}, "below_the_conduction_band_eV": {"HSE06": 1.13, "screened hybrid": 1.64, "r²SCAN+rVV10": 1.1, "rev-vdW-DF2": 0.88, "r²SCAN+rVV10 with spin–orbit coupling": 1.01}, "notes_on_the_results": {"caution": ["At the charge 0 the same atoms were 0.4 eV lower as another defect, in HSE06, which isn't counted. At the charge -2 the same atoms were 0.6 eV lower as another defect, in r²SCAN+rVV10's rough search, though against the neutral state the counted one then gained most of that in the main cell."]}}], "agreement_of_the_methods": "HSE06, r²SCAN+rVV10 and rev-vdW-DF2 agree on the sign of the formation energy from the elements, and span 0.28 eV, or 14% of the largest. HSE06, screened hybrid, r²SCAN+rVV10 and rev-vdW-DF2 agree on its charge at mid-gap, though a level lies close to there. From the vacuum, the 4 functionals' (+2/+1) levels span 0.33 eV, or 15% of HSE06's gap. From the vacuum, the 4 functionals' (+1/0) levels span 0.37 eV, or 17% of HSE06's gap. From the vacuum, the 4 functionals' (0/-1) levels span 0.19 eV, or 9% of HSE06's gap. From the vacuum, the 4 functionals' (-1/-2) levels span 0.14 eV, or 6% of HSE06's gap. From the vacuum, the 4 functionals' (+2/0) levels span 0.10 eV, or 4% of HSE06's gap. From the vacuum, the 4 functionals' (0/-2) levels span 0.11 eV, or 5% of HSE06's gap.", "states": [{"charge": 2, "method": "HSE06", "net_spin_μB": 0, "structure": "One S lies 0.45 Å outwards and 0.99 Å sideways from a site of S, with 3 Sn at 2.41, 2.69 and 2.89 Å. One S lies 0.77 Å inwards and 0.36 Å sideways from a site of Sn, with 2 S at 2.07 Å. Those two sites are 2.66 Å apart. The sheet bends by 0.3 Å across the cell.", "Bader_charges_e": ["S -0.91", "S -0.05"], "one_electron_levels_in_the_gap_eV": {"HSE06": ["1.99: empty, 57% on S, 43% on Sn"], "r²SCAN+rVV10 with spin–orbit coupling": ["1.36 (×2): empty"]}, "charge_correction_eV": 2.01, "nearest_atoms": ["S -1.39 -1.08 1.28", "S 1.39 1.08 0.50", "S 1.41 2.00 -1.35", "S 3.09 -0.10 0.61", "Sn -0.69 -0.66 -1.28", "Sn -2.57 -3.03 0.52", "Sn -2.90 1.39 1.39", "Sn 1.31 -2.97 1.29", "S -0.67 4.06 1.06", "S 3.27 4.19 0.93", "S -4.82 -0.28 0.83", "S -2.73 -2.41 -1.79", "Sn 3.21 -0.96 -1.90", "S -2.66 1.88 -1.12", "S -0.75 -4.66 0.82", "S 1.22 -2.54 -1.25", "Sn 5.17 1.70 1.23"]}, {"charge": 1, "method": "HSE06", "net_spin_μB": 1, "structure": "One S lies 0.55 Å inwards and 0.44 Å sideways from a site of Sn, with 2 S at 2.06 Å. From it, that site's other neighbours are 1 S at 3.41 Å. Of the host's atoms, these have drawn together: S–Sn from 3.37 to 2.63 Å. The sheet bends by 0.2 Å across the cell.", "largest_moments_μB": ["Sn 0.32", "S 0.21", "S 0.17", "S 0.06"], "Bader_charges_e": ["S -0.01"], "one_electron_levels_in_the_gap_eV": {"HSE06": ["0.14: up, filled, 65% on S, 35% on Sn", "1.11: down, empty, 59% on S, 41% on Sn"], "r²SCAN+rVV10 with spin–orbit coupling": ["0.11: filled", "0.58: empty"]}, "charge_correction_eV": 0.5, "nearest_atoms": ["S 0.00 0.00 0.86", "S -0.15 0.79 -1.04", "S 1.62 -1.30 0.81", "S -2.26 2.93 1.22", "S -2.73 -2.01 1.22", "S 1.71 3.08 1.05", "Sn 1.60 -2.06 -1.72", "Sn 3.65 0.50 1.35", "Sn -2.39 -1.93 -1.33", "Sn 1.73 2.72 -1.47"], "next_states_found": [{"higher_by_eV": {"HSE06": 0.14}, "net_spin_μB": 1, "structure": "One S lies 0.63 Å inwards and 0.43 Å sideways from a site of Sn, with 2 S at 2.01 and 2.05 Å. From it, that site's other neighbours are 1 S at 3.24 Å. The sheet bends by 0.2 Å across the cell."}]}, {"charge": 0, "method": "HSE06", "net_spin_μB": 0, "structure": "One S lies 1.52 Å inwards and 0.42 Å sideways from a site of Sn, with 1 S at 2.07 Å and 2 Sn at 2.67 and 2.81 Å. From it, that site's other neighbours are 2 S at 3.27 and 3.58 Å. Of the host's atoms, these have drawn together: S–Sn from 3.37 to 2.42 Å and S–Sn from 3.37 to 2.71 Å. Of the host's atoms, these have drawn apart: S–Sn from 2.66 to 3.12 Å. The sheet bends by 0.4 Å across the cell.", "Bader_charges_e": ["S -0.49"], "one_electron_levels_in_the_gap_eV": {"HSE06": ["2.03: empty, 55% on S, 45% on Sn"], "r²SCAN+rVV10 with spin–orbit coupling": ["1.36 (×2): empty"]}, "nearest_atoms": ["S 0.01 -0.21 -0.25", "S -0.03 1.04 -1.90", "Sn -1.77 -1.82 -1.42", "Sn 1.94 -1.98 -1.26", "S 2.25 -2.03 1.27", "S 1.93 2.89 0.86", "S -1.98 2.87 0.78", "S -2.64 -2.21 1.10", "S -0.02 -3.80 -1.11", "Sn 2.13 2.62 -1.67", "Sn 3.86 0.08 1.41", "Sn -2.15 2.67 -1.75"], "next_states_found": [{"higher_by_eV": {"HSE06": 0.05}, "net_spin_μB": 0, "structure": "One S lies 0.34 Å inwards and 0.61 Å sideways from a site of Sn, with 2 S at 2.06 and 2.08 Å. From it, that site's other neighbours are 1 S at 3.45 Å. Of the host's atoms, these have drawn together: S–Sn from 3.37 to 2.76 Å. The sheet bends by 0.2 Å across the cell."}, {"higher_by_eV": {"HSE06": 0.57}, "net_spin_μB": 0, "structure": "One S lies 1.71 Å inwards and 0.33 Å sideways from a site of Sn, with 1 S at 2.06 Å and 2 Sn at 2.72 Å. From it, that site's other neighbours are 2 S at 3.40 Å. Of the host's atoms, these have drawn together: S–Sn from 3.37 to 2.61 Å (×2), S–Sn from 3.37 to 2.72 Å (×2) and S–Sn from 3.37 to 2.80 Å (×2). Of the host's atoms, these have drawn apart: S–Sn from 2.66 to 3.11 Å (×2), S–Sn from 2.66 to 3.17 Å (×2), S–Sn from 2.66 to 3.43 Å and S–Sn from 2.66 to 3.44 Å. The sheet bends by 0.6 Å across the cell."}]}, {"charge": -1, "method": "HSE06", "net_spin_μB": 1, "structure": "One S lies 1.68 Å inwards and 0.40 Å sideways from a site of Sn, with 1 S at 2.06 Å and 2 Sn at 2.71 and 2.74 Å. From it, that site's other neighbours are 2 S at 3.29 and 3.41 Å. Of the host's atoms, these have drawn together: S–Sn from 3.37 to 2.64 Å and S–Sn from 3.37 to 2.69 Å. Of the host's atoms, these have drawn apart: S–Sn from 2.66 to 3.14 Å and S–Sn from 2.66 to 3.15 Å. The sheet bends by 0.3 Å across the cell.", "largest_moments_μB": ["Sn 0.35", "S 0.19", "S 0.18", "S 0.07"], "Bader_charges_e": ["S -0.48"], "one_electron_levels_in_the_gap_eV": {"HSE06": ["0.15: up, filled, 62% on S, 38% on Sn", "1.16: down, empty, 58% on S, 42% on Sn"], "r²SCAN+rVV10 with spin–orbit coupling": ["0.08: filled", "0.64: empty"]}, "charge_correction_eV": 0.5, "nearest_atoms": ["S 0.03 -0.20 -0.41", "S -0.02 1.08 -2.03", "Sn 1.87 -1.97 -1.32", "Sn -1.87 -1.89 -1.41", "S 2.26 -2.01 1.19", "S -2.43 -1.99 1.10", "S -1.99 2.87 0.77", "S 1.92 2.89 0.79", "S -0.06 -3.81 -1.06", "Sn 2.14 2.65 -1.73", "Sn -2.20 2.66 -1.76", "Sn 3.86 0.09 1.34"], "next_states_found": [{"higher_by_eV": {"HSE06": 0.46}, "net_spin_μB": 1, "structure": "One S lies 0.29 Å inwards and 0.68 Å sideways from a site of Sn, with 1 S at 2.01 Å. From it, that site's other neighbours are 2 S at 2.84 and 3.64 Å. Of the host's atoms, these have drawn together: S–Sn from 3.37 to 2.79 Å. The sheet bends by 0.4 Å across the cell."}, {"higher_by_eV": {"HSE06": 0.61}, "net_spin_μB": 1, "structure": "One S lies 0.11 Å outwards and 1.12 Å sideways from a site of Sn, with 1 S at 2.06 Å and 1 Sn at 2.70 Å. From it, that site's other neighbours are 2 S at 2.75 and 3.72 Å. The sheet bends by 0.3 Å across the cell."}]}, {"charge": -2, "method": "HSE06", "net_spin_μB": 0, "structure": "One S lies 1.78 Å inwards and 0.38 Å sideways from a site of Sn, with 1 S at 2.06 Å and 2 Sn at 2.71 Å. From it, that site's other neighbours are 2 S at 3.36 Å. Of the host's atoms, these have drawn together: S–Sn from 3.37 to 2.72 Å (×2). Of the host's atoms, these have drawn apart: S–Sn from 2.66 to 3.13 Å and S–Sn from 2.66 to 3.14 Å. The sheet bends by 0.3 Å across the cell.", "Bader_charges_e": ["S -0.48"], "one_electron_levels_in_the_gap_eV": {"HSE06": [], "r²SCAN+rVV10 with spin–orbit coupling": []}, "charge_correction_eV": 2.0, "nearest_atoms": ["S 0.00 -0.19 -0.45", "S -0.01 1.09 -2.07", "Sn -1.88 -1.95 -1.28", "Sn 1.89 -1.96 -1.27", "S -2.32 -1.95 1.22", "S 2.32 -1.95 1.22", "S -1.94 2.88 0.76", "S 1.95 2.89 0.76", "S 0.00 -3.81 -0.95", "Sn 2.18 2.65 -1.75", "Sn -2.19 2.64 -1.76", "Sn 3.92 0.12 1.34", "Sn -3.93 0.11 1.35"], "next_states_found": [{"higher_by_eV": {"HSE06": 0.58}, "net_spin_μB": 0, "structure": "One Sn lies 0.41 Å outwards and 1.14 Å sideways from a site of Sn, with 3 S at 2.57 and 2.60 (×2) Å. From it, that site's other neighbours are 1 S at 3.96 Å. One S lies 0.13 Å outwards and 0.49 Å sideways from a site of Sn, with 1 S at 2.05 Å and 1 Sn at 2.57 Å. From it, that site's other neighbours are 2 S at 3.44 and 3.71 Å. Those two sites are 3.97 Å apart, in one plane of atoms. Of the host's atoms, these have drawn together: S–Sn from 3.37 to 2.72 Å. The sheet bends by 0.8 Å across the cell."}]}], "lowest_neutral_shapes_of_the_search": [{"method": "r²SCAN+rVV10, roughly, in the small cell", "above_the_lowest_eV": 0.0, "net_spin_μB": 0, "structure": "One S lies 1.66 Å inwards and 0.33 Å sideways from a site of Sn, with 1 S at 2.07 Å and 2 Sn at 2.68 and 2.73 Å. From it, that site's other neighbours are 2 S at 3.34 and 3.43 Å. Of the host's atoms, these have drawn together: S–Sn from 3.31 to 2.59 Å, S–Sn from 3.31 to 2.60 Å, S–Sn from 3.31 to 2.62 Å (×2) and S–Sn from 3.31 to 2.75 Å. Of the host's atoms, these have drawn apart: S–Sn from 2.67 to 3.14 Å, S–Sn from 2.67 to 3.36 Å and S–Sn from 2.67 to 3.37 Å. The sheet bends by 0.5 Å across the cell."}, {"method": "r²SCAN+rVV10, roughly, in the small cell", "above_the_lowest_eV": 0.34, "net_spin_μB": 0, "structure": "One S lies 0.35 Å inwards and 0.61 Å sideways from a site of Sn, with 2 S at 2.05 and 2.10 Å. From it, that site's other neighbours are 1 S at 3.38 Å. Of the host's atoms, these have drawn together: S–Sn from 3.31 to 2.77 Å."}, {"method": "r²SCAN+rVV10, roughly, in the small cell", "above_the_lowest_eV": 0.42, "net_spin_μB": 0, "structure": "One S lies 0.99 Å inwards and 0.30 Å sideways from a site of Sn, with 2 S at 2.08 Å. From it, that site's other neighbours are 1 S at 3.28 Å. Of the host's atoms, these have drawn together: S–Sn from 3.31 to 2.70 Å. The sheet bends by 0.2 Å across the cell."}, {"method": "r²SCAN+rVV10, roughly, in the small cell", "above_the_lowest_eV": 0.61, "net_spin_μB": 0, "structure": "One S lies 0.35 Å inwards and 1.23 Å sideways from a site of Sn, with 2 S at 2.06 and 2.09 Å. From it, that site's other neighbours are 2 S at 3.27 and 4.08 Å. Of the host's atoms, these have drawn together: S–Sn from 3.31 to 2.75 Å and S–Sn from 3.31 to 2.79 Å. Of the host's atoms, these have drawn apart: S–Sn from 2.67 to 3.13 Å."}], "the_same_neutral_atoms_as_another_defect": {"lower_by_eV": {"HSE06": 0.36, "r²SCAN+rVV10": 0.41}, "method": "HSE06", "net_spin_μB": 0, "structure": "One S lies 1.10 Å beyond the sheet's outer plane of atoms, with 1 S at 2.09 Å and 1 Sn at 2.45 Å. A site of Sn is empty, and around it S–S is 3.67, 4.02 and 4.19 Å, against 3.66 and 3.96 Å in the perfect sheet. The sheet bends by 0.3 Å across the cell."}, "run_times": ["r²SCAN+rVV10 single point in our DFT code (48 atoms): 20 s on 4 vCPUs (AMD EPYC).", "r²SCAN+rVV10 rough relaxations of the search, up to eight in turn, in our DFT code, 16 runs (48 atoms): 56 to 2,742 s each on 4 vCPUs (AMD EPYC, Intel Xeon).", "relaxations with a learned potential, and not DFT (48 atoms): 9 s on one shared H100.", "relaxations with the learned potential PET-MAD, and not DFT (48 atoms): 74 s on 16 vCPUs (AMD EPYC).", "r²SCAN+rVV10 single point in our DFT code, 7 runs (100 atoms): 27 to 143 s each on 16 vCPUs (AMD EPYC, Intel Xeon).", "r²SCAN+rVV10 relaxation in our DFT code, 13 runs (100 atoms): 55 to 669 s each on 16 vCPUs (AMD EPYC, Intel Xeon).", "HSE06 single point in our DFT code (100 atoms): 14 s on one H100.", "HSE06 relaxation in our DFT code, 20 runs (100 atoms): 11 to 25 s each on one H200.", "r²SCAN+rVV10 search for a lower electronic state in our DFT code, 7 runs (100 atoms): 77 to 194 s each on 16 vCPUs (AMD EPYC, Intel Xeon).", "HSE06 search for a lower electronic state in our DFT code, 6 runs (100 atoms): 25 to 33 s each on one H200.", "screened hybrid single point in our DFT code (100 atoms): 29 s on one H100.", "screened hybrid single point with a search for a lower electronic state in our DFT code, 5 runs (100 atoms): 31 to 73 s each on one H200.", "rev-vdW-DF2 single point in our DFT code (100 atoms): 29 s on 16 vCPUs (AMD EPYC).", "rev-vdW-DF2 relaxation with a search for a lower electronic state in our DFT code, 5 runs (100 atoms): 51 to 273 s each on 16 vCPUs (AMD EPYC, Intel Xeon).", "r²SCAN+rVV10 spin–orbit single point in our DFT code (100 atoms): 15 s on one H200.", "r²SCAN+rVV10 spin–orbit single point with a search for a lower electronic state in our DFT code, 5 runs (100 atoms): 10 to 22 s each on one H200.", "HSE06 search for a lower electronic state in our DFT code (100 atoms): 977 s on 16 vCPUs (AMD EPYC)."]}